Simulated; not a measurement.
{"formula": "Cu2GaAlTe4", "space_group": "I-4", "property": "Seebeck coefficient against doping and temperature", "of": {"carriers": "holes"}, "method": {"name": "Boltzmann equation at a constant relaxation time, on HSE06's bands with spin–orbit coupling, as our own script fitted them to its levels and r²SCAN's", "program": "The DFT code and BoltzTraP2 26.3.1", "known_error": "In our tests on 16 doped crystals with gaps under 1 eV in r²SCAN, it missed 66 measured coefficients by 20 μV/K in the median, and nine in ten by under 70."}, "notes": ["BoltzTraP2 interpolated the bands from 249 k-points that symmetry leaves distinct, and misses further points near the edges by about 2 meV.", "Each mass is that of one parabolic band with as many holes and the same conductivity or Seebeck coefficient.", "The values without an axis are for grains of all orientations side by side.", "While one sign of carrier conducts, the coefficient depends on how the relaxation time changes with energy, and not on its length. The second set of values has scattering in proportion to the density of states, which in doped crystals missed measurements by more, nearly always falling short, and sometimes had the wrong sign.", "Doping only moves the Fermi level in the static crystal's bands, which is crude at 10²¹ per cm³. Phonon drag and polarons are left out, and whether the crystal can be so doped or so heated isn't calculated.", "The remaining notes are on the crystal's structure and ground state.", "r²SCAN+rVV10 puts Cu's and Ag's filled d levels too high, so such a compound's gap is typically 0.6 to 1.1 eV too narrow, and can close.", "With spin–orbit coupling a gap in r²SCAN+rVV10 is usually too narrow, so it needn't be nearer the real one than the gap without."], "structure": {"cell": {"a": 6.009, "c": 11.95}, "sites": [["Cu", "2a", 0, 0, 0], ["Cu", "2c", 0, 0.5, 0.25], ["Ga", "2b", 0, 0, 0.5], ["Al", "2d", 0, 0.5, 0.75], ["Te", "8g", 0.2395, 0.2497, 0.1253]], "relaxed_in": "r²SCAN+rVV10", "starting_structure": "a calculated one from the Open Quantum Materials Database"}, "values": {"net_doping_per_cm3": [1e+18, 1e+19, 1e+20, 1e+21], "seebeck_coefficient_microvolt_per_K": {"300 K": [439, 248, 93, 32], "600 K": [541, 345, 166, 62], "900 K": [605, 408, 222, 90]}, "seebeck_coefficient_with_scattering_by_density_of_states_microvolt_per_K": {"300 K": [354, 179, 53, 11], "600 K": [467, 273, 106, 21], "900 K": [528, 332, 150, 32]}, "seebeck_coefficient_by_axis_microvolt_per_K": {"a": {"300 K": [442, 250, 93, 32], "600 K": [541, 345, 166, 62], "900 K": [605, 408, 222, 90]}, "c": {"300 K": [433, 245, 94, 31], "600 K": [540, 344, 167, 62], "900 K": [605, 409, 222, 91]}}, "conductivity_over_relaxation_time_1e18_per_ohm_m_s": {"300 K": [0.064, 0.63, 5.8, 45], "600 K": [0.058, 0.58, 5.5, 44], "900 K": [0.054, 0.53, 5.1, 42]}, "conductivity_over_relaxation_time_by_axis_1e18_per_ohm_m_s": {"a": {"300 K": [0.063, 0.63, 5.8, 45], "600 K": [0.058, 0.58, 5.5, 44], "900 K": [0.054, 0.53, 5.1, 42]}, "c": {"300 K": [0.065, 0.64, 5.9, 45], "600 K": [0.059, 0.58, 5.5, 44], "900 K": [0.054, 0.54, 5.2, 43]}}, "undoped_seebeck_coefficient_microvolt_per_K": {"900 K": -99}, "undoped_seebeck_coefficient_with_scattering_by_density_of_states_microvolt_per_K": {"900 K": -170}, "undoped_seebeck_coefficient_by_axis_microvolt_per_K": {"a": {"900 K": -138}, "c": {"900 K": -9}}, "undoped_conductivity_over_relaxation_time_1e18_per_ohm_m_s": {"900 K": 0.0011}, "undoped_conductivity_over_relaxation_time_by_axis_1e18_per_ohm_m_s": {"a": {"900 K": 0.0011}, "c": {"900 K": 0.001}}, "undoped_carriers_of_each_sign_per_cm3": {"900 K": 9300000000000000.0}, "fermi_level_below_the_valence_band_top_eV": {"300 K": [-0.06, 0.01, 0.12, 0.41], "600 K": [-0.18, -0.06, 0.09, 0.4], "900 K": [-0.34, -0.15, 0.05, 0.38]}, "conductivity_mass_in_electron_masses": {"300 K": [0.44, 0.45, 0.48, 0.63], "600 K": [0.48, 0.49, 0.51, 0.64], "900 K": [0.52, 0.53, 0.55, 0.67]}, "seebeck_mass_in_electron_masses": {"300 K": [0.65, 0.67, 0.71, 1.1], "600 K": [0.72, 0.73, 0.77, 1.1], "900 K": [0.8, 0.8, 0.83, 1.1]}, "highest_power_factor_over_relaxation_time_1e10_W_per_m_K2_s": {"300 K": 5.3, "600 K": 17, "900 K": 35}, "doping_at_that_power_factor_per_cm3": {"300 K": 5e+19, "600 K": 7e+20, "900 K": 8e+20}, "seebeck_coefficient_at_that_power_factor_microvolt_per_K": {"300 K": 130, "600 K": 76, "900 K": 102}, "with_a_coefficient_of_at_least_100_microvolt_per_K": {"highest_power_factor_over_relaxation_time_1e10_W_per_m_K2_s": {"600 K": 17}, "doping_at_that_power_factor_per_cm3": {"600 K": 3e+20}, "seebeck_coefficient_at_that_power_factor_microvolt_per_K": {"600 K": 101}}, "gap_of_these_bands_eV": 1.39}, "ground_state": {"method": "r²SCAN+rVV10", "program": "dft", "energy_above_hull_meV_per_atom": 1, "magnetic_order": "none"}, "notes_on_the_results": {"notes": ["The bands are r²SCAN's, corrected by a fit to HSE06's own levels at 51 k-points. Near the edges the fit misses a point that is left out of it by about 3 meV, on average.", "The bands have a gap of 1.39 eV, against a gap of 0.83 eV in r²SCAN with spin–orbit coupling.", "Within 0.3 eV of their top, the valence bands have maxima at Γ (one valley) and at Γ (one valley, 0.03 eV lower).", "The undoped values hang on the gap, and the coefficient above all on the assumption that electrons and holes have the same relaxation time. At 900 K they hold only for a perfect crystal, since a real one's defects can outnumber so few carriers. At 300 and 600 K the gap is too wide for the sums to give them.", "The highest power factor is sought among the dopings of 10¹⁷ to 10²¹ per cm³ that give the coefficient the carriers' own sign, and leave the Fermi level within 0.5 eV of the gap. At 600 K its coefficient is under 100 μV/K in size, so the carriers' own conduction of heat would leave a poor thermoelectric."]}, "run_times": {"this_property": ["r²SCAN single point, 2 runs (8 atoms): 13 s (4×4×4 k-mesh) and 22 s (200 k-points) on 4 vCPUs.", "r²SCAN single point with band energies, 2 runs (8 atoms, 4×4×4 k-mesh): 16 s (bands at 23 k-points) and 27 s (bands at 62 k-points) on 4 vCPUs (AMD EPYC).", "r²SCAN+SOC single point with band energies, 5 runs (8 atoms, 4×4×4 k-mesh): from 19 s (bands at 20 k-points) to 53 s (bands at 121 k-points) on 16 vCPUs (AMD EPYC), summing to 2.8 min.", "r²SCAN+SOC single point with band energies, 2 runs (8 atoms, 4×4×4 k-mesh): 36 s (bands at 2 k-points) and 51 s (bands at 5 k-points) on 4 vCPUs (Intel Xeon).", "Gaussian-process model of a hybrid's correction to the bands, 4 runs: 1 to 3 s each on 4 vCPUs (AMD EPYC), summing to 8 s.", "HSE06+SOC single point with band energies, 3 runs (8 atoms, 16 k-points, light settings): from 3.0 min (bands at 14 k-points) to 5.2 min (bands at 18 k-points) on 16 vCPUs, summing to 13 min.", "BoltzTraP2, band interpolation and Boltzmann transport (8 atoms, 14 bands, 249 irreducible k-points): 13 s on 4 vCPUs (AMD EPYC).", "BoltzTraP2, band interpolation and search for valleys (8 atoms, 14 bands, 249 irreducible k-points): 10 s on 4 vCPUs (AMD EPYC).", "Together these used 4.4 vCPU-hours."]}}